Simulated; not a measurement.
{"fragment": "CH3NHC", "formula": "C2H4N", "face": "Ru(10-11)", "about": "Part of a network of reactions for the thermal atomic layer deposition of Ru on itself. The slab was cut from the crystal at rev-vdW-DF2's lattice (a = 2.711, c = 4.276 Å), and is 6.5 Å thick, with its lowest 50% of atoms held. In rev-vdW-DF2 its surface energy is 10% above that of the lowest face that was tried, (0001). In rev-vdW-DF2's tests of this slab with Cl, CO and an adatom, a finer k-mesh than the energies' moved an energy of adsorption by up to 0.02 eV (1.0%), a wider cell (where the site was the same) by 0.008 eV (0.4%), and more held layers by 0.09 eV (4.8%), where the percentages are of those energies' mean size.", "method": "Plane-wave PAW DFT. rev-vdW-DF2 made the structures and vibrations, from starts that learned potentials proposed, and r²SCAN+rVV10, optB88-vdW and RPBE are single points on those structures. optB88-vdW is close kin to rev-vdW-DF2, so their agreement shows little, and RPBE has no dispersion, so it binds large fragments too weakly. A star marks what is adsorbed. Each fragment is alone in its cell on a clean face, where a film that grows is crowded and rough. Energies are electronic, with no zero-point energy unless they say so. The slab is Ru56, with its lowest 28 atoms held, in a cell of 0.93 nm² by 25 Å, with a dipole correction. Its k-mesh is 2×2 shifted for structures and 3×3 for energies, which are extrapolated from a Gaussian smearing of 0.2 eV. Each energy had a search for lower electronic states. rev-vdW-DF2's also tested for a magnet, and the other methods have spin only where it found one. Free molecules and solids were relaxed in rev-vdW-DF2 too, in cells and meshes of their own, and each method has one cutoff for them and the slab. Atoms count as bonded within 1.22 times the sum of their covalent radii plus 0.1 Å, and hollows of different stacking aren't told apart. Wavenumbers are with the slab held still, so by the reduced mass the stretch of a bond to one of its atoms is too low, by up to about half where that atom is much the lighter.", "search": "The learned potential PET-MAD relaxed 112 starts, which were made by docking it at random sites. It then tried 64 changes to the lowest. Another learned potential relaxed 144 more starts. DFT relaxed 5 of the proposed structures.", "known_errors": ["Against 9 binding energies of H, O and small molecules on Ru, Rh and Ir, derived from measurements, the mean absolute error was 0.33 eV (29% of the mean size) in rev-vdW-DF2, 0.49 (43%) in r²SCAN+rVV10, 0.33 (29%) in optB88-vdW and 0.29 (25%) in RPBE. In rev-vdW-DF2, all of them were too strong. RPBE's error is mostly that of NH₃ and two alkanes, which it binds too weakly or not at all. In rev-vdW-DF2, 7 differences between them of over 0.2 eV (0.61 on average) were 25% off, and 100% had the right sign. So rev-vdW-DF2 missed our pass mark (0.2 eV and 25%, with differences under 50% off and 85% right in sign). Trends between faces are barely tested. No measured case had a halogen, a precursor or a large ligand, or was on Mo or a compound.", "A random 75 early fragments were searched again, about three times as hard and from another seed. In rev-vdW-DF2 that found a state over 0.1 eV lower (3% of a mean formation energy) in 6 of them, by at most 0.8 eV. The larger ones among them had had about 50 to 65 starts on PET-MAD, where later ones have 112."], "formation_energy_eV": {"reaction": "2 CH4(g) + NH3(g) → CH3NHC* + 3.5 H2(g)", "rev-vdW-DF2": 0.94, "r²SCAN+rVV10": 1.1, "optB88-vdW": 1.03, "RPBE": 2.09, "range": "1.15 eV, 89% of their mean size (0.16 eV without RPBE)", "signs": "agree"}, "in_rev-vdW-DF2": {"bonded": "C to 4 Ru; N to 1 Ru", "bonds_to_the_slab_Å": {"C1–Ru(s)": [2.07, 2.12, 2.17, 2.19], "N2–Ru(s)": [2.39]}, "own_bonds_Å": {"C1–N2": 1.41, "N2–H3": 1.02, "N2–C4": 1.47, "C4–H5": 1.1, "C4–H6": 1.1, "C4–H7": 1.1}, "bader_charge_e": -0.43, "bader_charges_e": {"C1": -0.19, "N2": -1.02, "H3": 0.39, "C4": 0.32, "H5": 0.03, "H6": 0.02, "H7": 0.03}, "work_function_eV": {"clean": 5.2, "with_it": 4.3}, "d_band_centre_of_the_bonded_atoms_when_clean_eV": -1.38, "largest_move_of_a_slab_atom_Å": 0.07, "wavenumbers_cm-1": "70 108 162 208 246 335 480 546 710 925 1087 1098 1151 1377 1391 1426 1440 2922 2986 3029 3372", "poses_and_their_eV_above_it_on_the_structures_mesh": [["C to 4 Ru; N to 1 Ru", 0.0], ["C to 4 Ru", 0.0], ["C to 4 Ru; N to 1 Ru", 0.03], ["C to 4 Ru", 0.03], ["C to 3 Ru", 0.29]], "structure_Å": "C1 0.00 0.00 0.86; N2 -0.37 -0.57 2.10; H3 0.31 -1.23 2.48; C4 -1.09 0.20 3.12; H5 -1.91 0.75 2.63; H6 -0.42 0.92 3.62; H7 -1.52 -0.49 3.86; Ru(s) 1.32 1.35 -0.21; Ru(s) 1.34 -1.31 -0.26; Ru(s) -1.34 1.42 0.02; Ru(s) -1.32 -1.37 0.06"}, "run_times": ["a search for a fragment's poses with the learned potential PET-MAD (63 atoms): 364 s on 16 vCPUs (AMD EPYC).", "relaxations with a learned potential, and not DFT (63 atoms): 23 s on one shared H100.", "rev-vdW-DF2 relaxation of a slab, 6 runs (56 to 63 atoms): 27 to 608 s each on 16 vCPUs (AMD EPYC, Intel Xeon).", "rev-vdW-DF2 single point on a slab, with a search for lower electronic states, 4 runs (56 to 63 atoms): 19 to 386 s each on 16 vCPUs (AMD EPYC).", "r²SCAN+rVV10 single point on a slab, with a search for lower electronic states, 2 runs (56 to 63 atoms): 107 to 169 s each on 16 vCPUs (AMD EPYC).", "optB88-vdW single point on a slab, with a search for lower electronic states, 2 runs (56 to 63 atoms): 40 to 68 s each on 16 vCPUs (AMD EPYC, Intel Xeon).", "RPBE single point on a slab, with a search for lower electronic states, 2 runs (56 to 63 atoms): 29 to 59 s each on 16 vCPUs (AMD EPYC).", "rev-vdW-DF2 force constants of an adsorbate by finite differences in the DFT code, 2 runs (63 atoms): 205 to 338 s each on 16 vCPUs (AMD EPYC)."]}